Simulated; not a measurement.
{"formula": "Ti2Pd", "space_group": "I4/mmm", "property": "a calculation that gave no result", "of": {"calculation": "a core-hole calculation", "settings": {"element": "Ti", "functional": "hse06"}}, "method": {"name": "a core-hole calculation in HSE06, for the crystal as relaxed in r²SCAN", "program": "dft"}, "structure": {"cell": {"a": 3.102, "c": 9.933}, "sites": [["Ti", "4e", 0, 0, 0.3359], ["Pd", "2a", 0, 0, 0]], "relaxed_in": "r²SCAN", "starting_structure": "a measured one from the Crystallography Open Database"}, "ground_state": {"method": "r²SCAN", "program": "dft", "energy_above_hull_meV_per_atom": 0, "magnetic_order": "none"}, "notes_on_the_results": {"notes": ["The DFT code gave no binding energy, since with the hole the supercell's moments or occupations changed by more than it allows for a hole."]}, "run_times": {"this_calculation": ["HSE06 single point (3 atoms, 576 k-points): 27 s on 16 vCPUs (AMD EPYC).", "HSE06 ΔSCF core-level binding energy from a ground state and a spin-polarised core-hole run, with its final state rejected (27 atoms, 4×4×4 k-mesh): 30 min on 16 vCPUs (AMD EPYC).", "Together these used 8.0 vCPU-hours."]}}